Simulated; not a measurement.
{"formula": "CrB4", "space_group": "Pnnm", "property": "dilute substitutional solute", "of": {"solute": "Te"}, "method": {"name": "r²SCAN supercell, relaxed in a fixed cell and corrected for its strain", "program": "dft", "known_error": "In pure non-magnetic metals, plain r²SCAN missed 22 measured heats of solution by 0.13 eV on average and up to 0.5, 32 changes of volume by 0.6 Å³ and up to 3.8, with transition metals' the worst, and 18 bindings with a vacancy by 0.07 eV and up to 0.2, and all three heats at saturation were 0.3 to 0.7 eV too high; no compound was checked."}, "notes": ["One atom of Te took the place of one of B or Cr in a supercell of 80 atoms that repeats every 9.2 Å, and the atoms were relaxed in the fixed cell. Each of three unlike sites was calculated.", "An element's sites are numbered in the order in which the structure lists them."], "structure": {"cell": {"a": 4.705, "b": 5.445, "c": 2.846}, "sites": [["Cr", "2a", 0, 0, 0], ["B", "4g", 0.1632, 0.3684, 0], ["B", "4g", 0.2257, 0.6804, 0]], "relaxed_in": "r²SCAN", "starting_structure": "a calculated one from the Materials Project"}, "values": {"replaces": "B", "site": ["B", "4g", 0.1632, 0.3684, 0], "heat_of_solution_from_its_element_eV": 7.51, "chemical_potential_of_the_replaced_atom_for_that_heat_from_its_element_eV": -0.15, "heat_of_solution_at_saturation_eV": 7.62, "change_of_volume_Å3_per_solute_atom": 15.6}, "ground_state": {"method": "r²SCAN", "program": "dft", "energy_above_hull_meV_per_atom": 0, "magnetic_order": "none"}, "notes_on_the_results": {"notes": ["Its heat of solution on B1 is 7.51 eV, counted from trigonal Te (space group P3_121). That is for the growth of the host that favours the solute most, with a chemical potential, counted from the element at 0 K, of −0.15 eV for B, in equilibrium with solid CrB₂ from the Materials Project. The heat would be 7.95 eV on B2 and 11.40 eV on Cr, in the growth that favours each. So those differences needn't be site preferences. The Te prefers the site of B1 to that of Cr by 4.50 eV where the host is grown poorest in B, and the site of B1 to that of Cr by 3.73 eV where it is poorest in Cr. At saturation the heat on B1 is 7.62 eV, with chemical potentials, counted from the elements at 0 K, of 0.00 eV for Te and −0.05 eV for B, in equilibrium with elemental Te and solid CrTe₃ from the Materials Project. The higher the heat at saturation, the less dissolves.", "With the Te on B1, relaxing moves the nearest atoms: 4 B by 0.23 to 0.92 Å outwards. The Te ends 0.32 Å off the site, and as nearest neighbours has 5 B at 2.16 to 2.44 Å and 3 Cr at 2.39 to 2.46 Å. By the cell's stress and the host's bulk modulus, each atom of Te would swell the crystal by 15.6 Å³, or 214% of a mean atom's volume. For the fixed cell's strain, 0.25 eV has been taken off its energy there. For a large misfit, larger cells changed the heats by up to 0.2 eV in our three tests, and may change them by more. This state has no moments, and no run started with one on the solute.", "On B2 the Te would change the volume by +17.2 Å³, ends 0.52 Å off the site, and has 5 B at 2.12 to 2.40 Å and 3 Cr at 2.37 Å. On Cr it would change the volume by +12.8 Å³, and has 12 B at 2.15 to 2.40 Å.", "No site between the atoms was calculated. Each cell was relaxed again after the Te had been pushed 0.3 Å off its place, so that no symmetry could hold it. That gained no more than 0.02 eV. A lower form may still have been missed. Zero-point motion and the entropy of vibrations are left out."]}, "run_times": {"this_property": ["Choice of a supercell: 1 s on 16 vCPUs (Intel Xeon).", "r²SCAN single point, 9 runs: from 7 s (10 atoms, 2,048 k-points) to 3.1 min (80 atoms, 256 k-points) on 16 vCPUs (AMD EPYC), summing to 10 min.", "r²SCAN relaxation in a fixed cell, 9 runs (80 atoms, 3×3×3 k-mesh): from 25 s (5 steps) to 96 s (11 steps) on 16 vCPUs (AMD EPYC), summing to 9.0 min.", "Together these used 5.1 vCPU-hours.", "Its runs, timed or not, include those on the perfect crystal, but not any shared ones behind its elements' energies and its competing phases."]}}